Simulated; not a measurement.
{"material": "Ag(001) on Al₂O₃(100) (β-gallia structure)", "family": "metal films on oxides and halides", "design": {"metal": "Ag(001)", "substrate": "theta-Al2O3(100)"}, "interface": "Ag(001) on Al₂O₃(100) (β-gallia structure)", "metal_structure": "fcc", "model": "A clean film on a clean face, at 0 K. It is strained to a common cell with at least six of its atoms to a layer, and never to a smaller one or a multiple of that, even where the two lattices match, so it usually meets the face at many different sites. The work of adhesion is the work to part them, or twice the metal's surface energy if that is less. The contact angle follows from it by the Young–Dupré equation.", "method": "r²SCAN+rVV10 with PAW at 450 eV, in the DFT code. The learned potential PET-MAD searched for the face's reconstruction and the film's placing, and DFT relaxed the lowest that it found, with the ceramic's lower half held and the film's outer layers rigid. There is no dipole correction. Each material's crystal and surface energy, and an insulator's band edges, were calculated once beforehand, and aren't among this design's timed runs.", "check_against_measurements": {"summary": "The work of adhesion was compared with published wetting, mostly read at second hand (Harding 1970, Ogino 1973, Li 1992, Gladkikh 2015, and others). Nearly all is of liquid drops, whose works were divided by 0.78, the median ratio of the liquids' measured tensions to the calculated surface energies. On 46 pairs, changes were 0.73 J/m² off, against 0.84 for predicting none, but changes of substrate alone were no better than predicting none, and Fe, Co and Ni on silica came out about 1 J/m² too low. So the least change is supported only for a change of metal. A single contact angle, fitted to all pairs, does better, at 0.60. Pairs that reacted in the laboratory were left out, though some are allowed here, such as Ti on MgO. The angle was not scored, and the height and the barrier are unchecked. Three pairs that were found later, on Y₂O₃ and BaTiO₃, were missed by 0.4 to 0.6 J/m², and leave those figures nearly as they are. Only 16 of the listed crystals were compared, so the rest are unchecked, as are films of Sb, Bi and compounds.", "properties": {"work of adhesion": {"bar": "missed, with an error in a change of 0.73 J/m² where at most 0.45 was allowed, and 73% of signs right where 80% were needed", "least_change_taken_as_resolved": "0.8 J/m²"}}, "failed": {"a work of adhesion's change between two substrates": "an error in a change of 0.68 J/m², against a bar of 0.45 and 0.60 for predicting no change"}}, "work_of_adhesion_J_per_m2": 0.54, "work_to_part_J_per_m2": 0.54, "work_to_part_before_sides_relax_J_per_m2": 0.55, "work_to_part_by_PET_MAD_J_per_m2": 0.19, "contact_angle_degrees": 126, "metal_surface_energy_J_per_m2": 1.29, "ceramic_surface_energy_mean_of_both_faces_J_per_m2": 1.01, "first_layer_above_highest_ceramic_atom_angstrom": 2.73, "first_layer_to_nearest_ceramic_atom": {"Ag–O": {"least_angstrom": 2.68, "mean_angstrom": 2.98}, "Ag–Al": {"least_angstrom": 3.11, "mean_angstrom": 3.4}}, "in_the_top_angstrom_of_a_cell_of_the_bare_face": "2 O and 2 Al", "area_angstrom2": 81.5, "film_principal_strains": [0.008, -0.0264], "angle_as_laid_between_film_shortest_in_plane_bond_and_face_shortest_repeat_degrees": 35.9, "k_mesh": [4, 2, 1], "electron_barrier_with_HSE06_edges_eV": 2.37, "ceramic_HSE06_gap_on_its_mesh_eV": 6.62, "barrier_range_over_the_middle_atoms_eV": 0.21, "barrier_definition": "The bulk's HSE06 conduction edge, lined up on the electrostatic potential at the slab's middle atoms, less the slab's r²SCAN+rVV10 Fermi level. The range is the span of those atoms' line-ups. That span is between single sites of a thin, relaxed slab, and isn't the mean's error. In 173 test designs the innermost atoms alone moved the mean by at most about 0.25 eV.", "bulk_HSE06_and_r2SCAN_edges_seconds_on_16_CPUs": 48, "crystals": ["Al₂O₃ is indexed in C2/m, with a = 11.780 Å, b = 2.905 Å, c = 5.611 Å, β = 104.1°, as DFT relaxed it. It started from the Crystallography Open Database's entry 1200005, which PET-MAD relaxed first."], "structure_relaxed_by_PET_MAD": {"cell_angstrom": [[2.905, 5.611, 0.0], [-11.619, 5.611, 0.0], [0.0, 0.0, 29.773]], "elements": ["O", "O", "O", "O", "O", "O", "O", "O", "O", "O", "Al", "Al", "Al", "Al", "Al", "Al", "Al", "Al", "Al", "Al", "O", "O", "O", "O", "O", "O", "O", "O", "O", "O", "Al", "Al", "Al", "Al", "Al", "Al", "Al", "Al", "Al", "Al", "O", "O", "O", "O", "O", "O", "O", "O", "O", "O", "O", "O", "O", "O", "O", "O", "O", "O", "O", "O", "Al", "Al", "Al", "Al", "Al", "Al", "Al", "Al", "Al", "Al", "O", "O", "O", "O", "O", "O", "O", "O", "O", "O", "Al", "Al", "Al", "Al", "Al", "Al", "Al", "Al", "Al", "Al", "O", "O", "O", "O", "O", "O", "O", "O", "O", "O", "Ag", "Ag", "Ag", "Ag", "Ag", "Ag", "Ag", "Ag", "Ag", "Ag", "Ag", "Ag", "Ag", "Ag", "Ag", "Ag", "Ag", "Ag", "Ag", "Ag", "Ag", "Ag", "Ag", "Ag", "Ag", "Ag", "Ag", "Ag", "Ag", "Ag", "Ag", "Ag", "Ag", "Ag", "Ag", "Ag", "Ag", "Ag", "Ag", "Ag"], "positions_angstrom": [[-8.714, 8.298, 5.5], [-5.81, 8.298, 5.5], [-2.905, 8.298, 5.5], [0.0, 2.686, 5.5], [-2.905, 2.686, 5.5], [-8.714, 5.85, 5.529], [-5.81, 5.85, 5.529], [-2.905, 5.85, 5.529], [0.0, 0.238, 5.529], [0.0, 5.85, 5.529], [-7.262, 7.078, 5.748], [-4.357, 7.078, 5.748], [-1.452, 7.078, 5.748], [-10.167, 7.078, 5.748], [-1.452, 1.467, 5.748], [-8.715, 9.872, 6.349], [-8.715, 4.261, 6.349], [-5.81, 4.261, 6.349], [-0.0, 4.261, 6.349], [-2.905, 4.261, 6.349], [-7.262, 9.852, 7.364], [-7.262, 4.24, 7.364], [-4.357, 4.24, 7.364], [1.452, 4.24, 7.364], [-1.453, 4.24, 7.364], [-7.262, 7.108, 7.562], [-4.357, 7.108, 7.562], [-1.453, 7.108, 7.562], [-10.167, 7.108, 7.562], [-1.453, 1.496, 7.562], [-8.715, 7.07, 8.522], [-5.81, 7.07, 8.522], [-2.905, 7.07, 8.522], [-0.0, 1.459, 8.522], [-2.905, 1.459, 8.522], [-7.262, 9.95, 9.262], [-7.262, 4.338, 9.262], [-4.357, 4.338, 9.262], [1.452, 4.338, 9.262], [-1.452, 4.338, 9.262], [-8.714, 11.127, 9.298], [-8.714, 5.516, 9.298], [-5.81, 5.516, 9.298], [0.0, 5.516, 9.298], [-2.905, 5.516, 9.298], [-8.714, 8.594, 9.436], [-5.81, 8.594, 9.436], [-5.81, 2.982, 9.436], [0.0, 2.982, 9.436], [-2.905, 2.982, 9.436], [-7.262, 9.777, 11.207], [-7.261, 4.166, 11.207], [-4.358, 4.165, 11.206], [1.453, 4.166, 11.205], [-1.452, 4.166, 11.207], [-7.261, 7.27, 11.332], [-4.357, 7.268, 11.327], [-1.453, 7.268, 11.33], [-10.166, 7.268, 11.331], [-1.45, 1.657, 11.33], [-8.714, 8.439, 11.369], [-5.809, 8.439, 11.369], [-5.81, 2.827, 11.368], [0.002, 2.828, 11.368], [-2.905, 2.827, 11.367], [-7.259, 5.706, 12.091], [-4.355, 5.706, 12.088], [-1.452, 5.705, 12.091], [-10.165, 5.705, 12.09], [1.455, 5.705, 12.088], [-8.713, 5.667, 13.074], [-5.806, 5.67, 13.076], [-2.905, 5.672, 13.077], [0.001, 0.053, 13.077], [0.003, 5.665, 13.073], [-8.715, 8.534, 13.29], [-5.807, 8.53, 13.29], [-5.812, 2.918, 13.289], [0.004, 2.921, 13.286], [-2.906, 2.92, 13.281], [-7.261, 8.509, 14.28], [-4.357, 8.511, 14.286], [-4.356, 2.897, 14.276], [1.452, 2.896, 14.284], [-1.453, 2.896, 14.273], [-8.713, 5.695, 14.89], [-5.808, 5.692, 14.891], [-2.902, 5.692, 14.894], [0.001, 0.084, 14.893], [-0.001, 5.692, 14.887], [-7.265, 6.925, 15.118], [-4.357, 6.928, 15.139], [-1.448, 6.925, 15.118], [-10.165, 6.923, 15.121], [-1.454, 1.314, 15.112], [-7.254, 10.08, 15.15], [-7.262, 4.473, 15.15], [-4.356, 4.467, 15.145], [1.452, 4.466, 15.165], [-1.453, 4.467, 15.14], [-7.372, 15.592, 17.983], [-9.683, 13.872, 18.052], [-12.039, 12.228, 18.062], [-11.414, 16.116, 18.081], [-13.758, 14.481, 18.046], [-13.164, 18.362, 17.984], [-15.526, 16.697, 18.06], [-17.829, 15.003, 18.042], [-17.248, 18.941, 18.049], [-7.927, 11.644, 18.073], [-8.246, 9.677, 20.107], [-7.655, 13.624, 20.107], [-9.982, 11.916, 20.104], [-9.388, 15.854, 20.108], [-11.724, 14.169, 20.132], [-14.057, 12.495, 20.109], [-13.472, 16.427, 20.109], [-15.796, 14.718, 20.099], [-15.204, 18.662, 20.103], [-17.534, 16.974, 20.132], [-7.366, 15.574, 22.235], [-9.69, 13.89, 22.235], [-12.014, 12.207, 22.235], [-11.433, 16.135, 22.235], [-13.757, 14.452, 22.235], [-13.176, 18.38, 22.235], [-15.5, 16.696, 22.235], [-17.824, 15.013, 22.235], [-17.243, 18.941, 22.235], [-7.947, 11.646, 22.235], [-8.238, 9.682, 24.273], [-7.657, 13.61, 24.273], [-9.98, 11.926, 24.273], [-9.4, 15.854, 24.273], [-11.723, 14.171, 24.273], [-14.047, 12.488, 24.273], [-13.466, 16.416, 24.273], [-15.79, 14.732, 24.273], [-15.209, 18.66, 24.273], [-17.533, 16.977, 24.273]]}, "structure_relaxed_by_DFT": {"cell_angstrom": [[2.905, 5.611, 0.0], [-11.619, 5.611, 0.0], [0.0, 0.0, 29.773]], "elements": ["O", "O", "O", "O", "O", "O", "O", "O", "O", "O", "Al", "Al", "Al", "Al", "Al", "Al", "Al", "Al", "Al", "Al", "O", "O", "O", "O", "O", "O", "O", "O", "O", "O", "Al", "Al", "Al", "Al", "Al", "Al", "Al", "Al", "Al", "Al", "O", "O", "O", "O", "O", "O", "O", "O", "O", "O", "O", "O", "O", "O", "O", "O", "O", "O", "O", "O", "Al", "Al", "Al", "Al", "Al", "Al", "Al", "Al", "Al", "Al", "O", "O", "O", "O", "O", "O", "O", "O", "O", "O", "Al", "Al", "Al", "Al", "Al", "Al", "Al", "Al", "Al", "Al", "O", "O", "O", "O", "O", "O", "O", "O", "O", "O", "Ag", "Ag", "Ag", "Ag", "Ag", "Ag", "Ag", "Ag", "Ag", "Ag", "Ag", "Ag", "Ag", "Ag", "Ag", "Ag", "Ag", "Ag", "Ag", "Ag", "Ag", "Ag", "Ag", "Ag", "Ag", "Ag", "Ag", "Ag", "Ag", "Ag", "Ag", "Ag", "Ag", "Ag", "Ag", "Ag", "Ag", "Ag", "Ag", "Ag"], "positions_angstrom": [[-8.714, 8.298, 5.5], [-5.81, 8.298, 5.5], [-2.905, 8.298, 5.5], [0.0, 2.686, 5.5], [-2.905, 2.686, 5.5], [-8.714, 5.85, 5.529], [-5.81, 5.85, 5.529], [-2.905, 5.85, 5.529], [0.0, 0.238, 5.529], [0.0, 5.85, 5.529], [-7.262, 7.078, 5.748], [-4.357, 7.078, 5.748], [-1.452, 7.078, 5.748], [-10.167, 7.078, 5.748], [-1.452, 1.467, 5.748], [-8.715, 9.872, 6.349], [-8.715, 4.261, 6.349], [-5.81, 4.261, 6.349], [-0.0, 4.261, 6.349], [-2.905, 4.261, 6.349], [-7.262, 9.852, 7.364], [-7.262, 4.24, 7.364], [-4.357, 4.24, 7.364], [1.452, 4.24, 7.364], [-1.453, 4.24, 7.364], [-7.262, 7.108, 7.562], [-4.357, 7.108, 7.562], [-1.453, 7.108, 7.562], [-10.167, 7.108, 7.562], [-1.453, 1.496, 7.562], [-8.715, 7.07, 8.522], [-5.81, 7.07, 8.522], [-2.905, 7.07, 8.522], [-0.0, 1.459, 8.522], [-2.905, 1.459, 8.522], [-7.262, 9.95, 9.262], [-7.262, 4.338, 9.262], [-4.357, 4.338, 9.262], [1.452, 4.338, 9.262], [-1.452, 4.338, 9.262], [-8.714, 11.127, 9.298], [-8.714, 5.516, 9.298], [-5.81, 5.516, 9.298], [0.0, 5.516, 9.298], [-2.905, 5.516, 9.298], [-8.714, 8.594, 9.436], [-5.81, 8.594, 9.436], [-5.81, 2.982, 9.436], [0.0, 2.982, 9.436], [-2.905, 2.982, 9.436], [-7.263, 9.776, 11.195], [-7.262, 4.165, 11.195], [-4.358, 4.165, 11.195], [1.452, 4.165, 11.195], [-1.453, 4.166, 11.196], [-7.263, 7.263, 11.314], [-4.359, 7.262, 11.311], [-1.454, 7.262, 11.315], [-10.169, 7.262, 11.314], [-1.452, 1.651, 11.315], [-8.716, 8.433, 11.379], [-5.81, 8.433, 11.379], [-5.812, 2.821, 11.378], [-0.0, 2.823, 11.379], [-2.906, 2.821, 11.378], [-7.261, 5.704, 12.096], [-4.358, 5.704, 12.096], [-1.453, 5.704, 12.1], [-10.169, 5.703, 12.096], [1.453, 5.704, 12.098], [-8.715, 5.669, 13.064], [-5.809, 5.673, 13.07], [-2.908, 5.675, 13.07], [-0.001, 0.055, 13.072], [0.001, 5.667, 13.07], [-8.719, 8.534, 13.265], [-5.81, 8.529, 13.264], [-5.816, 2.919, 13.262], [0.0, 2.921, 13.264], [-2.907, 2.921, 13.257], [-7.264, 8.512, 14.265], [-4.36, 8.517, 14.27], [-4.36, 2.904, 14.258], [1.45, 2.898, 14.27], [-1.456, 2.901, 14.261], [-8.715, 5.699, 14.888], [-5.812, 5.697, 14.897], [-2.903, 5.698, 14.897], [-0.0, 0.088, 14.9], [-0.005, 5.7, 14.897], [-7.269, 6.93, 15.084], [-4.36, 6.936, 15.105], [-1.452, 6.933, 15.083], [-10.165, 6.926, 15.088], [-1.453, 1.319, 15.082], [-7.256, 10.081, 15.116], [-7.266, 4.477, 15.115], [-4.362, 4.472, 15.11], [1.45, 4.468, 15.132], [-1.456, 4.471, 15.11], [-7.356, 15.575, 17.809], [-9.699, 13.872, 17.856], [-12.026, 12.204, 17.889], [-11.421, 16.12, 17.891], [-13.746, 14.459, 17.86], [-13.177, 18.366, 17.807], [-15.508, 16.675, 17.885], [-17.844, 15.02, 17.849], [-17.23, 18.916, 17.858], [-7.94, 11.66, 17.895], [-8.244, 9.67, 19.889], [-7.653, 13.623, 19.89], [-9.98, 11.916, 19.895], [-9.39, 15.842, 19.896], [-11.724, 14.166, 19.914], [-14.058, 12.49, 19.897], [-13.471, 16.417, 19.894], [-15.797, 14.713, 19.885], [-15.201, 18.662, 19.885], [-17.533, 16.971, 19.913], [-7.369, 15.573, 21.965], [-9.692, 13.889, 21.965], [-12.016, 12.206, 21.965], [-11.435, 16.134, 21.965], [-13.759, 14.45, 21.965], [-13.178, 18.378, 21.965], [-15.502, 16.695, 21.965], [-17.826, 15.012, 21.965], [-17.245, 18.939, 21.965], [-7.95, 11.645, 21.965], [-8.24, 9.681, 24.003], [-7.659, 13.609, 24.003], [-9.983, 11.925, 24.003], [-9.402, 15.853, 24.003], [-11.726, 14.17, 24.003], [-14.05, 12.486, 24.003], [-13.469, 16.414, 24.003], [-15.792, 14.731, 24.003], [-15.212, 18.659, 24.003], [-17.535, 16.976, 24.003]]}, "run_times": ["search of a film's placings with PET-MAD (140 atoms): 65 s on 16 vCPUs (AMD EPYC).", "r²SCAN+rVV10 relaxation of a slab, 5 runs (40 to 140 atoms): 39 to 446 s each on 16 vCPUs (AMD EPYC, Intel Xeon).", "r²SCAN+rVV10 levels of a slab (140 atoms): 60 s on 16 vCPUs (AMD EPYC)."]}